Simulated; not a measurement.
{"material": "amorphous Ga₀.₈Zn₀.₂O₁.₄ on GaN", "family": "amorphous insulators on GaN and silicon carbide", "design": {"channel": "GaN", "host": "Ga", "guest": "Zn", "share": 0.2, "nitrogen": 0}, "what": "one periodic stack of amorphous Ga₀.₈Zn₀.₂O₁.₄ and GaN(0001), with two interfaces", "formula": "Ga164Zn11H18N120O86", "method": "Quenched from the melt with the learned potential PET-MAD, and partly relaxed in r²SCAN with the channel's inner planes held. The barriers use this stack's line-up, HSE06 edges for the channel, and dielectric-dependent PBE0 edges for the vibrating glass. The channel is two mirrored halves, whose backs are capped with hydrogen and face each other across a gap.", "check_against_measurements": {"summary": "Barriers for holes were compared with 18 photoemission values from three groups, mostly of simple oxides on GaN. A change of insulator within one group's values was 0.63 eV off, against 1.03 eV for predicting no change, but among the metal oxides alone it was hardly better than predicting no change. Barriers for electrons failed the same check (1.6 eV off, no better than no change), and oxynitrides, the interface's own dipole and the other properties are unchecked.", "properties": {"barrier for holes": {"bar": "missed, with an error in a change of 0.63 eV, where 0.5 was allowed and predicting no change gives 1.03", "least_change_taken_as_resolved": "0.65 eV"}}, "failed": {"barrier for electrons": "an error in a change of 1.63 eV, against a bar of 0.50 and 1.60 for predicting no change"}}, "known_limit": "Against 12 measured cases on GaN and SiC, ten of this method's conduction edges were within about 0.8 eV, as often high as low. MgO's was about 3 eV too low, and that of an oxide of Al and Ti 1.5 eV too high. So a change in the barrier for electrons between insulators was no better than predicting none.", "caveats": ["By our own rule, a cell is partly crystallised if its cations' strongest Bragg peak is over half a perfect crystal's. Glassy ones have 0.15 to 0.4 of it, and some lie between.", "The hybrid's gaps of these glasses can miss those of real films by about 2 eV either way. Silica's is 9.9 eV against a measured 8.9 (Afanas'ev and Stesmans, 2000), and MgO's barriers on GaN are 2.3 eV for holes and 0.1 for electrons, against a measured 1.2 and 2.8 (Supardan and colleagues, 2019)."], "against_photoemission": "This very pair wasn't compared. In the check's Ga₂O₃ on GaN, the insulator's conduction edge over the channel's valence edge is 0.38 eV below one group's measured value, and the barrier for holes is within 0.1 eV of one group's measured value. This design may miss by another amount.", "quench_ps": 13.8, "partly_crystallised": false, "strongest_bragg_peak_of_the_cations": 0.318, "barriers_ev": {"electrons": 0.36, "holes": 1.128}, "r2scan_gap_at_one_k_point_ev": 1.951, "largest_force_left_ev_angstrom": 0.125, "structure_from_learned_potential": {"lattice_angstrom": [[9.567, 5.524, 0.0], [-9.567, 5.524, 0.0], [0.0, 0.0, 46.322]], "sites_fractional": [["Ga", 0.0039, 0.5049, 0.6052], ["Ga", 0.1639, 0.8396, 0.605], ["Ga", 0.9947, 0.9998, 0.6045], ["Ga", 0.1658, 0.333, 0.6054], ["Ga", 0.3348, 0.6715, 0.6041], ["Ga", 0.3355, 0.1711, 0.6058], ["Ga", 0.4966, 0.5042, 0.6048], ["Ga", 0.6638, 0.8345, 0.6036], ["Ga", 0.5013, 0.0063, 0.6065], ["Ga", 0.6699, 0.3404, 0.6063], ["Ga", 0.8299, 0.6657, 0.6042], ["Ga", 0.8287, 0.17, 0.6065], ["N", 0.1679, 0.6731, 0.5915], ["N", 0.3342, 0.0043, 0.5924], ["N", 0.1659, 0.1651, 0.5919], ["N", 0.3286, 0.501, 0.5912], ["N", 0.4999, 0.8402, 0.5914], ["N", 0.5019, 0.3391, 0.592], ["N", 0.6631, 0.6671, 0.5906], ["N", 0.83, 0.0047, 0.5915], ["N", 0.6671, 0.1726, 0.5919], ["N", 0.8365, 0.5025, 0.5916], ["N", 0.996, 0.8348, 0.5914], ["N", 0.9984, 0.3334, 0.5926], ["Ga", 0.1667, 0.6674, 0.5495], ["Ga", 0.3339, 0.0007, 0.5499], ["Ga", 0.167, 0.1664, 0.5497], ["Ga", 0.3326, 0.4999, 0.5493], ["Ga", 0.5, 0.8347, 0.5494], ["Ga", 0.5006, 0.3341, 0.5499], ["Ga", 0.666, 0.6663, 0.549], ["Ga", 0.8329, 0.0011, 0.5494], ["Ga", 0.667, 0.1675, 0.5499], ["Ga", 0.8336, 0.4998, 0.5496], ["Ga", 0.9996, 0.8335, 0.5493], ["Ga", 0.9996, 0.333, 0.55], ["N", 0.0, 0.5, 0.5358], ["N", 0.1667, 0.8333, 0.5358], ["N", 0.0, 0.0, 0.5358], ["N", 0.1667, 0.3333, 0.5358], ["N", 0.3333, 0.6667, 0.5358], ["N", 0.3333, 0.1667, 0.5358], ["N", 0.5, 0.5, 0.5358], ["N", 0.6667, 0.8333, 0.5358], ["N", 0.5, 0.0, 0.5358], ["N", 0.6667, 0.3333, 0.5358], ["N", 0.8333, 0.6667, 0.5358], ["N", 0.8333, 0.1667, 0.5358], ["Ga", 0.0, 0.5, 0.4936], ["Ga", 0.1667, 0.8333, 0.4936], ["Ga", 0.0, 0.0, 0.4936], ["Ga", 0.1667, 0.3333, 0.4936], ["Ga", 0.3333, 0.6667, 0.4936], ["Ga", 0.3333, 0.1667, 0.4936], ["Ga", 0.5, 0.5, 0.4936], ["Ga", 0.6667, 0.8333, 0.4936], ["Ga", 0.5, 0.0, 0.4936], ["Ga", 0.6667, 0.3333, 0.4936], ["Ga", 0.8333, 0.6667, 0.4936], ["Ga", 0.8333, 0.1667, 0.4936], ["N", 0.1667, 0.6667, 0.4798], ["N", 0.3333, 1.0, 0.4798], ["N", 0.1667, 0.1667, 0.4798], ["N", 0.3333, 0.5, 0.4798], ["N", 0.5, 0.8333, 0.4798], ["N", 0.5, 0.3333, 0.4798], ["N", 0.6667, 0.6667, 0.4798], ["N", 0.8333, 1.0, 0.4798], ["N", 0.6667, 0.1667, 0.4798], ["N", 0.8333, 0.5, 0.4798], ["N", 0.0, 0.8333, 0.4798], ["N", 1.0, 0.3333, 0.4798], ["Ga", 0.1667, 0.6667, 0.4375], ["Ga", 0.3333, 1.0, 0.4375], ["Ga", 0.1667, 0.1667, 0.4375], ["Ga", 0.3333, 0.5, 0.4375], ["Ga", 0.5, 0.8333, 0.4375], ["Ga", 0.5, 0.3333, 0.4375], ["Ga", 0.6667, 0.6667, 0.4375], ["Ga", 0.8333, 1.0, 0.4375], ["Ga", 0.6667, 0.1667, 0.4375], ["Ga", 0.8333, 0.5, 0.4375], ["Ga", 0.0, 0.8333, 0.4375], ["Ga", 1.0, 0.3333, 0.4375], ["N", 0.0, 0.5, 0.4237], ["N", 0.1667, 0.8333, 0.4237], ["N", 0.0, 0.0, 0.4237], ["N", 0.1667, 0.3333, 0.4237], ["N", 0.3333, 0.6667, 0.4237], ["N", 0.3333, 0.1667, 0.4237], ["N", 0.5, 0.5, 0.4237], ["N", 0.6667, 0.8333, 0.4237], ["N", 0.5, 0.0, 0.4237], ["N", 0.6667, 0.3333, 0.4237], ["N", 0.8333, 0.6667, 0.4237], ["N", 0.8333, 0.1667, 0.4237], ["Ga", 0.0, 0.5, 0.3814], ["Ga", 0.1667, 0.8333, 0.3814], ["Ga", 0.0, 0.0, 0.3814], ["Ga", 0.1667, 0.3333, 0.3814], ["Ga", 0.3333, 0.6667, 0.3814], ["Ga", 0.3333, 0.1667, 0.3814], ["Ga", 0.5, 0.5, 0.3814], ["Ga", 0.6667, 0.8333, 0.3814], ["Ga", 0.5, 0.0, 0.3814], ["Ga", 0.6667, 0.3333, 0.3814], ["Ga", 0.8333, 0.6667, 0.3814], ["Ga", 0.8333, 0.1667, 0.3814], ["N", 0.1667, 0.6667, 0.3676], ["N", 0.3333, 1.0, 0.3676], ["N", 0.1667, 0.1667, 0.3676], ["N", 0.3333, 0.5, 0.3676], ["N", 0.5, 0.8333, 0.3676], ["N", 0.5, 0.3333, 0.3676], ["N", 0.6667, 0.6667, 0.3676], ["N", 0.8333, 1.0, 0.3676], ["N", 0.6667, 0.1667, 0.3676], ["N", 0.8333, 0.5, 0.3676], ["N", 0.0, 0.8333, 0.3676], ["N", 1.0, 0.3333, 0.3676], ["H", 0.3333, 1.0, 0.3456], ["H", 0.1667, 0.1667, 0.3456], ["H", 0.3333, 0.5, 0.3456], ["H", 0.5, 0.8333, 0.3456], ["H", 0.6667, 0.6667, 0.3456], ["H", 0.6667, 0.1667, 0.3456], ["H", 0.8333, 0.5, 0.3456], ["H", 0.0, 0.8333, 0.3456], ["H", 1.0, 0.3333, 0.3456], ["Ga", 0.001, 0.4965, 0.9983], ["Ga", 0.1625, 0.8295, 0.9998], ["Ga", 0.0008, 0.9969, 0.0009], ["Ga", 0.1665, 0.3326, 0.0009], ["Ga", 0.3355, 0.6615, 0.9996], ["Ga", 0.33, 0.1616, 0.0018], ["Ga", 0.4983, 0.4932, 0.0002], ["Ga", 0.6654, 0.8322, 0.9994], ["Ga", 0.4938, 0.9949, 0.001], ["Ga", 0.668, 0.3328, 0.9993], ["Ga", 0.8324, 0.6656, 0.0001], ["Ga", 0.8348, 0.1634, 0.9994], ["N", 0.1678, 0.6636, 0.0123], ["N", 0.3283, 0.9949, 0.0148], ["N", 0.1649, 0.1655, 0.0144], ["N", 0.3335, 0.497, 0.0144], ["N", 0.4983, 0.8298, 0.0141], ["N", 0.4999, 0.3277, 0.0143], ["N", 0.6639, 0.6638, 0.0131], ["N", 0.8331, 0.9961, 0.0139], ["N", 0.6653, 0.1633, 0.0124], ["N", 0.8355, 0.4988, 0.0131], ["N", 0.998, 0.8301, 0.0145], ["N", 0.9994, 0.3322, 0.0139], ["Ga", 0.1669, 0.666, 0.0552], ["Ga", 0.3325, 0.9991, 0.0565], ["Ga", 0.1663, 0.1666, 0.0564], ["Ga", 0.3335, 0.4999, 0.0562], ["Ga", 0.4999, 0.8325, 0.056], ["Ga", 0.5004, 0.3328, 0.0561], ["Ga", 0.6664, 0.6666, 0.0556], ["Ga", 0.8332, 0.9995, 0.0558], ["Ga", 0.6668, 0.1665, 0.0554], ["Ga", 0.834, 0.4999, 0.0555], ["Ga", 0.9999, 0.833, 0.0562], ["Ga", 0.9999, 0.3335, 0.0558], ["N", 0.0, 0.5, 0.0699], ["N", 0.1667, 0.8333, 0.0699], ["N", 0.0, 0.0, 0.0699], ["N", 0.1667, 0.3333, 0.0699], ["N", 0.3333, 0.6667, 0.0699], ["N", 0.3333, 0.1667, 0.0699], ["N", 0.5, 0.5, 0.0699], ["N", 0.6667, 0.8333, 0.0699], ["N", 0.5, 0.0, 0.0699], ["N", 0.6667, 0.3333, 0.0699], ["N", 0.8333, 0.6667, 0.0699], ["N", 0.8333, 0.1667, 0.0699], ["Ga", 0.0, 0.5, 0.1121], ["Ga", 0.1667, 0.8333, 0.1121], ["Ga", 0.0, 0.0, 0.1121], ["Ga", 0.1667, 0.3333, 0.1121], ["Ga", 0.3333, 0.6667, 0.1121], ["Ga", 0.3333, 0.1667, 0.1121], ["Ga", 0.5, 0.5, 0.1121], ["Ga", 0.6667, 0.8333, 0.1121], ["Ga", 0.5, 0.0, 0.1121], ["Ga", 0.6667, 0.3333, 0.1121], ["Ga", 0.8333, 0.6667, 0.1121], ["Ga", 0.8333, 0.1667, 0.1121], ["N", 0.1667, 0.6667, 0.126], ["N", 0.3333, 1.0, 0.126], ["N", 0.1667, 0.1667, 0.126], ["N", 0.3333, 0.5, 0.126], ["N", 0.5, 0.8333, 0.126], ["N", 0.5, 0.3333, 0.126], ["N", 0.6667, 0.6667, 0.126], ["N", 0.8333, 1.0, 0.126], ["N", 0.6667, 0.1667, 0.126], ["N", 0.8333, 0.5, 0.126], ["N", 0.0, 0.8333, 0.126], ["N", 1.0, 0.3333, 0.126], ["Ga", 0.1667, 0.6667, 0.1682], ["Ga", 0.3333, 1.0, 0.1682], ["Ga", 0.1667, 0.1667, 0.1682], ["Ga", 0.3333, 0.5, 0.1682], ["Ga", 0.5, 0.8333, 0.1682], ["Ga", 0.5, 0.3333, 0.1682], ["Ga", 0.6667, 0.6667, 0.1682], ["Ga", 0.8333, 1.0, 0.1682], ["Ga", 0.6667, 0.1667, 0.1682], ["Ga", 0.8333, 0.5, 0.1682], ["Ga", 0.0, 0.8333, 0.1682], ["Ga", 1.0, 0.3333, 0.1682], ["N", 0.0, 0.5, 0.182], ["N", 0.1667, 0.8333, 0.182], ["N", 0.0, 0.0, 0.182], ["N", 0.1667, 0.3333, 0.182], ["N", 0.3333, 0.6667, 0.182], ["N", 0.3333, 0.1667, 0.182], ["N", 0.5, 0.5, 0.182], ["N", 0.6667, 0.8333, 0.182], ["N", 0.5, 0.0, 0.182], ["N", 0.6667, 0.3333, 0.182], ["N", 0.8333, 0.6667, 0.182], ["N", 0.8333, 0.1667, 0.182], ["Ga", 0.0, 0.5, 0.2243], ["Ga", 0.1667, 0.8333, 0.2243], ["Ga", 0.0, 0.0, 0.2243], ["Ga", 0.1667, 0.3333, 0.2243], ["Ga", 0.3333, 0.6667, 0.2243], ["Ga", 0.3333, 0.1667, 0.2243], ["Ga", 0.5, 0.5, 0.2243], ["Ga", 0.6667, 0.8333, 0.2243], ["Ga", 0.5, 0.0, 0.2243], ["Ga", 0.6667, 0.3333, 0.2243], ["Ga", 0.8333, 0.6667, 0.2243], ["Ga", 0.8333, 0.1667, 0.2243], ["N", 0.1667, 0.6667, 0.2381], ["N", 0.3333, 1.0, 0.2381], ["N", 0.1667, 0.1667, 0.2381], ["N", 0.3333, 0.5, 0.2381], ["N", 0.5, 0.8333, 0.2381], ["N", 0.5, 0.3333, 0.2381], ["N", 0.6667, 0.6667, 0.2381], ["N", 0.8333, 1.0, 0.2381], ["N", 0.6667, 0.1667, 0.2381], ["N", 0.8333, 0.5, 0.2381], ["N", 0.0, 0.8333, 0.2381], ["N", 1.0, 0.3333, 0.2381], ["H", 0.3333, 1.0, 0.2601], ["H", 0.1667, 0.1667, 0.2601], ["H", 0.3333, 0.5, 0.2601], ["H", 0.5, 0.8333, 0.2601], ["H", 0.6667, 0.6667, 0.2601], ["H", 0.6667, 0.1667, 0.2601], ["H", 0.8333, 0.5, 0.2601], ["H", 0.0, 0.8333, 0.2601], ["H", 1.0, 0.3333, 0.2601], ["Ga", 0.4717, 0.9774, 0.7987], ["Ga", 0.8182, 0.2787, 0.8727], ["O", 0.8079, 0.2649, 0.9134], ["O", 0.3211, 0.2957, 0.9199], ["Ga", 0.4886, 0.3096, 0.9396], ["Ga", 0.5053, 0.6759, 0.6652], ["O", 0.863, 0.163, 0.7534], ["O", 0.5832, 0.08, 0.767], ["O", 0.7935, 0.6274, 0.746], ["Ga", 0.0861, 0.8607, 0.7626], ["O", 0.6286, 0.4495, 0.913], ["Zn", 0.2775, 0.5189, 0.8786], ["O", 0.1354, 0.0884, 0.7978], ["O", 0.2396, 0.5747, 0.7507], ["O", 0.568, 0.9318, 0.8235], ["O", 0.2754, 0.3357, 0.7007], ["Ga", 0.1622, 0.1656, 0.9422], ["Ga", 0.8206, 0.7856, 0.7266], ["Zn", 0.2127, 0.2358, 0.8265], ["O", 0.9817, 0.9413, 0.7454], ["O", 0.9946, 0.1479, 0.6985], ["O", 0.346, 0.6878, 0.644], ["O", 0.8614, 0.8589, 0.9144], ["Ga", 0.9017, 0.5988, 0.8569], ["Ga", 0.1558, 0.1494, 0.7153], ["O", 0.9584, 0.9885, 0.6443], ["Ga", 0.1671, 0.9404, 0.8724], ["Ga", 0.9826, 0.9312, 0.8166], ["O", 0.158, 0.8327, 0.6447], ["O", 0.9586, 0.6374, 0.9165], ["O", 0.2827, 0.7847, 0.9184], ["O", 0.8089, 0.6625, 0.6432], ["O", 0.4475, 0.9566, 0.9622], ["Ga", 0.9941, 0.2729, 0.7267], ["Ga", 0.1894, 0.6852, 0.6584], ["Zn", 0.2345, 0.725, 0.7302], ["Zn", 0.8434, 0.9926, 0.9405], ["O", 0.1451, 0.8272, 0.9599], ["O", 0.0578, 0.6962, 0.746], ["Zn", 0.9549, 0.4204, 0.82], ["O", 0.667, 0.3551, 0.9595], ["Ga", 0.9711, 0.0804, 0.7692], ["Ga", 0.1128, 0.6182, 0.9278], ["Zn", 0.5141, 0.3864, 0.7268], ["Ga", 0.3427, 0.3398, 0.6646], ["O", 0.706, 0.8584, 0.8543], ["O", 0.8236, 0.5103, 0.6948], ["O", 0.7711, 0.6436, 0.8698], ["O", 0.3645, 0.6505, 0.959], ["Ga", 0.5764, 0.6447, 0.7702], ["O", 0.0168, 0.9967, 0.9605], ["O", 0.0372, 0.5188, 0.6446], ["Ga", 0.3434, 0.1612, 0.783], ["Ga", 0.5192, 0.4566, 0.823], ["O", 0.9332, 0.8338, 0.6923], ["O", 0.5598, 0.9358, 0.9093], ["Ga", 0.58, 0.5325, 0.8832], ["Zn", 0.3323, 0.2828, 0.8803], ["O", 0.5246, 0.3715, 0.6855], ["O", 0.8178, 0.2364, 0.8101], ["O", 0.5168, 0.3573, 0.857], ["Ga", 0.9896, 0.8224, 0.9362], ["O", 0.6702, 0.7991, 0.7447], ["O", 0.6543, 0.8184, 0.6431], ["O", 0.1769, 0.3358, 0.9604], ["O", 0.4719, 0.5072, 0.7457], ["O", 0.1569, 0.958, 0.9125], ["Ga", 0.217, 0.7258, 0.8354], ["Ga", 0.9023, 0.532, 0.7311], ["O", 0.3739, 0.3287, 0.801], ["O", 0.6223, 0.1745, 0.8704], ["O", 0.3629, 0.1984, 0.6456], ["O", 0.0216, 0.17, 0.9186], ["Ga", 0.4636, 0.0675, 0.7358], ["O", 0.4424, 0.5648, 0.904], ["O", 0.2715, 0.1221, 0.856], ["Ga", 0.9906, 0.1585, 0.66], ["O", 0.153, 0.5507, 0.8168], ["O", 0.2053, 0.335, 0.8597], ["O", 0.8629, 0.1643, 0.9607], ["O", 0.424, 0.8846, 0.7298], ["O", 0.8156, 0.4177, 0.7632], ["Zn", 0.039, 0.1963, 0.8788], ["O", 0.4758, 0.4566, 0.9613], ["Ga", 0.3996, 0.849, 0.8865], ["O", 0.8397, 0.6763, 0.9604], ["O", 0.2238, 0.0482, 0.6983], ["Zn", 0.3223, 0.5013, 0.7245], ["Ga", 0.4931, 0.8315, 0.9449], ["Ga", 0.6537, 0.0603, 0.673], ["Ga", 0.8235, 0.5908, 0.7855], ["Ga", 0.6183, 0.1316, 0.9109], ["O", 0.4647, 0.5082, 0.6448], ["O", 0.8575, 0.5299, 0.8193], ["O", 0.3485, 0.9505, 0.8638], ["O", 0.5247, 0.05, 0.6456], ["O", 0.0051, 0.4824, 0.9578], ["O", 0.9744, 0.7867, 0.7952], ["O", 0.8647, 0.9858, 0.8008], ["O", 0.4457, 0.1219, 0.8118], ["Ga", 0.1152, 0.8743, 0.6833], ["Ga", 0.8099, 0.8173, 0.6625], ["O", 0.1615, 0.2975, 0.6449], ["O", 0.998, 0.9385, 0.8564], ["O", 0.8328, 0.1751, 0.649], ["O", 0.3537, 0.7081, 0.859], ["O", 0.8774, 0.1611, 0.8607], ["Ga", 0.5353, 0.7536, 0.8358], ["Ga", 0.5541, 0.8325, 0.7201], ["O", 0.0891, 0.7525, 0.8557], ["O", 0.6545, 0.5789, 0.7972], ["O", 0.6855, 0.9438, 0.6935], ["O", 0.3016, 0.8061, 0.7999], ["Ga", 0.9864, 0.3143, 0.9367], ["Ga", 0.4605, 0.1502, 0.8518], ["Ga", 0.5199, 0.2122, 0.6662], ["O", 0.5024, 0.5759, 0.8487], ["O", 0.3133, 0.1426, 0.9617], ["Ga", 0.348, 0.4842, 0.9393], ["O", 0.4212, 0.6729, 0.6994], ["O", 0.1417, 0.4745, 0.9128], ["O", 0.6608, 0.8613, 0.96], ["O", 0.1204, 0.229, 0.7478], ["Ga", 0.2846, 0.6304, 0.7874], ["O", 0.4545, 0.2235, 0.748], ["O", 0.6835, 0.3556, 0.6463], ["Ga", 0.8246, 0.8328, 0.8762], ["Ga", 0.7867, 0.5192, 0.9368], ["Zn", 0.769, 0.0491, 0.8287], ["O", 0.6676, 0.6738, 0.6872], ["Ga", 0.7617, 0.2328, 0.7735], ["O", 0.1609, 0.7381, 0.6933], ["Ga", 0.6964, 0.5264, 0.6722], ["Zn", 0.8977, 0.4143, 0.6732], ["O", 0.5753, 0.1437, 0.6979], ["O", 0.4651, 0.6723, 0.797], ["Ga", 0.3051, 0.9736, 0.9396], ["O", 0.4614, 0.1374, 0.9204], ["O", 0.9804, 0.4149, 0.7115], ["O", 0.2724, 0.9882, 0.7621], ["O", 0.9397, 0.4576, 0.8642]]}, "structure_after_r2scan": {"lattice_angstrom": [[9.567, 5.524, 0.0], [-9.567, 5.524, 0.0], [0.0, 0.0, 46.322]], "sites_fractional": [["Ga", 0.004, 0.504, 0.6058], ["Ga", 0.164, 0.8391, 0.6053], ["Ga", 0.9948, 0.9987, 0.6051], ["Ga", 0.1656, 0.3319, 0.6059], ["Ga", 0.3348, 0.6704, 0.6045], ["Ga", 0.3356, 0.1696, 0.6059], ["Ga", 0.4962, 0.5026, 0.6047], ["Ga", 0.6641, 0.8337, 0.6039], ["Ga", 0.5017, 0.005, 0.6066], ["Ga", 0.6707, 0.3395, 0.6064], ["Ga", 0.8303, 0.6652, 0.6047], ["Ga", 0.829, 0.1687, 0.6068], ["N", 0.168, 0.6724, 0.5917], ["N", 0.3346, 0.0033, 0.5924], ["N", 0.1658, 0.1642, 0.5921], ["N", 0.3281, 0.4998, 0.5913], ["N", 0.5, 0.8388, 0.5915], ["N", 0.5023, 0.338, 0.5921], ["N", 0.6633, 0.6661, 0.5908], ["N", 0.8304, 0.0037, 0.5917], ["N", 0.6677, 0.1717, 0.592], ["N", 0.8371, 0.5022, 0.5918], ["N", 0.9961, 0.8344, 0.5916], ["N", 0.9986, 0.3327, 0.5929], ["Ga", 0.1668, 0.6674, 0.5497], ["Ga", 0.3339, 0.0006, 0.55], ["Ga", 0.1669, 0.1663, 0.5499], ["Ga", 0.3324, 0.4998, 0.5494], ["Ga", 0.5, 0.8346, 0.5495], ["Ga", 0.5007, 0.3341, 0.5499], ["Ga", 0.6661, 0.6663, 0.5492], ["Ga", 0.833, 0.0011, 0.5496], ["Ga", 0.6671, 0.1674, 0.55], ["Ga", 0.8337, 0.4999, 0.5498], ["Ga", 0.9995, 0.8335, 0.5495], ["Ga", 0.9996, 0.3329, 0.5502], ["N", 0.0, 0.5, 0.5358], ["N", 0.1667, 0.8333, 0.5358], ["N", 0.0, 0.0, 0.5358], ["N", 0.1667, 0.3333, 0.5358], ["N", 0.3333, 0.6667, 0.5358], ["N", 0.3333, 0.1667, 0.5358], ["N", 0.5, 0.5, 0.5358], ["N", 0.6667, 0.8333, 0.5358], ["N", 0.5, 0.0, 0.5358], ["N", 0.6667, 0.3333, 0.5358], ["N", 0.8333, 0.6667, 0.5358], ["N", 0.8333, 0.1667, 0.5358], ["Ga", 0.0, 0.5, 0.4936], ["Ga", 0.1667, 0.8333, 0.4936], ["Ga", 0.0, 0.0, 0.4936], ["Ga", 0.1667, 0.3333, 0.4936], ["Ga", 0.3333, 0.6667, 0.4936], ["Ga", 0.3333, 0.1667, 0.4936], ["Ga", 0.5, 0.5, 0.4936], ["Ga", 0.6667, 0.8333, 0.4936], ["Ga", 0.5, 0.0, 0.4936], ["Ga", 0.6667, 0.3333, 0.4936], ["Ga", 0.8333, 0.6667, 0.4936], ["Ga", 0.8333, 0.1667, 0.4936], ["N", 0.1667, 0.6667, 0.4798], ["N", 0.3333, 1.0, 0.4798], ["N", 0.1667, 0.1667, 0.4798], ["N", 0.3333, 0.5, 0.4798], ["N", 0.5, 0.8333, 0.4798], ["N", 0.5, 0.3333, 0.4798], ["N", 0.6667, 0.6667, 0.4798], ["N", 0.8333, 1.0, 0.4798], ["N", 0.6667, 0.1667, 0.4798], ["N", 0.8333, 0.5, 0.4798], ["N", 0.0, 0.8333, 0.4798], ["N", 1.0, 0.3333, 0.4798], ["Ga", 0.1667, 0.6667, 0.4375], ["Ga", 0.3333, 1.0, 0.4375], ["Ga", 0.1667, 0.1667, 0.4375], ["Ga", 0.3333, 0.5, 0.4375], ["Ga", 0.5, 0.8333, 0.4375], ["Ga", 0.5, 0.3333, 0.4375], ["Ga", 0.6667, 0.6667, 0.4375], ["Ga", 0.8333, 1.0, 0.4375], ["Ga", 0.6667, 0.1667, 0.4375], ["Ga", 0.8333, 0.5, 0.4375], ["Ga", 0.0, 0.8333, 0.4375], ["Ga", 1.0, 0.3333, 0.4375], ["N", 0.0, 0.5, 0.4237], ["N", 0.1667, 0.8333, 0.4237], ["N", 0.0, 0.0, 0.4237], ["N", 0.1667, 0.3333, 0.4237], ["N", 0.3333, 0.6667, 0.4237], ["N", 0.3333, 0.1667, 0.4237], ["N", 0.5, 0.5, 0.4237], ["N", 0.6667, 0.8333, 0.4237], ["N", 0.5, 0.0, 0.4237], ["N", 0.6667, 0.3333, 0.4237], ["N", 0.8333, 0.6667, 0.4237], ["N", 0.8333, 0.1667, 0.4237], ["Ga", 0.0, 0.5, 0.3814], ["Ga", 0.1667, 0.8333, 0.3814], ["Ga", 0.0, 0.0, 0.3814], ["Ga", 0.1667, 0.3333, 0.3814], ["Ga", 0.3333, 0.6667, 0.3814], ["Ga", 0.3333, 0.1667, 0.3814], ["Ga", 0.5, 0.5, 0.3814], ["Ga", 0.6667, 0.8333, 0.3814], ["Ga", 0.5, 0.0, 0.3814], ["Ga", 0.6667, 0.3333, 0.3814], ["Ga", 0.8333, 0.6667, 0.3814], ["Ga", 0.8333, 0.1667, 0.3814], ["N", 0.1667, 0.6667, 0.3676], ["N", 0.3333, 1.0, 0.3676], ["N", 0.1667, 0.1667, 0.3676], ["N", 0.3333, 0.5, 0.3676], ["N", 0.5, 0.8333, 0.3676], ["N", 0.5, 0.3333, 0.3676], ["N", 0.6667, 0.6667, 0.3676], ["N", 0.8333, 1.0, 0.3676], ["N", 0.6667, 0.1667, 0.3676], ["N", 0.8333, 0.5, 0.3676], ["N", 0.0, 0.8333, 0.3676], ["N", 1.0, 0.3333, 0.3676], ["H", 0.3333, 1.0, 0.3456], ["H", 0.1667, 0.1667, 0.3456], ["H", 0.3333, 0.5, 0.3456], ["H", 0.5, 0.8333, 0.3456], ["H", 0.6667, 0.6667, 0.3456], ["H", 0.6667, 0.1667, 0.3456], ["H", 0.8333, 0.5, 0.3456], ["H", 0.0, 0.8333, 0.3456], ["H", 1.0, 0.3333, 0.3456], ["Ga", 0.003, 0.4974, 0.9984], ["Ga", 0.1648, 0.8305, 0.9999], ["Ga", 0.0029, 0.9977, 0.001], ["Ga", 0.1679, 0.3331, 0.0011], ["Ga", 0.3376, 0.6626, 0.9997], ["Ga", 0.3321, 0.1627, 0.002], ["Ga", 0.4992, 0.494, 1.0], ["Ga", 0.6672, 0.8332, 0.9995], ["Ga", 0.496, 0.9958, 0.0013], ["Ga", 0.6701, 0.3343, 0.9996], ["Ga", 0.8345, 0.6663, 0.0], ["Ga", 0.8365, 0.1639, 0.9996], ["N", 0.1698, 0.6644, 0.0124], ["N", 0.3303, 0.9959, 0.0149], ["N", 0.1669, 0.1663, 0.0145], ["N", 0.3349, 0.4978, 0.0144], ["N", 0.5002, 0.8306, 0.0142], ["N", 0.5016, 0.3291, 0.0143], ["N", 0.6656, 0.6643, 0.0129], ["N", 0.8351, 0.9967, 0.014], ["N", 0.6673, 0.1645, 0.0126], ["N", 0.8378, 0.4999, 0.0132], ["N", 0.0001, 0.8308, 0.0146], ["N", 0.001, 0.3329, 0.014], ["Ga", 0.167, 0.6661, 0.0552], ["Ga", 0.3326, 0.9992, 0.0565], ["Ga", 0.1664, 0.1667, 0.0564], ["Ga", 0.3337, 0.4999, 0.0561], ["Ga", 0.5, 0.8326, 0.056], ["Ga", 0.5005, 0.333, 0.0561], ["Ga", 0.6665, 0.6666, 0.0554], ["Ga", 0.8334, 0.9995, 0.0559], ["Ga", 0.6669, 0.1667, 0.0554], ["Ga", 0.8343, 0.5001, 0.0555], ["Ga", 1.0, 0.833, 0.0562], ["Ga", 0.0, 0.3336, 0.0559], ["N", 0.0, 0.5, 0.0699], ["N", 0.1667, 0.8333, 0.0699], ["N", 0.0, 0.0, 0.0699], ["N", 0.1667, 0.3333, 0.0699], ["N", 0.3333, 0.6667, 0.0699], ["N", 0.3333, 0.1667, 0.0699], ["N", 0.5, 0.5, 0.0699], ["N", 0.6667, 0.8333, 0.0699], ["N", 0.5, 0.0, 0.0699], ["N", 0.6667, 0.3333, 0.0699], ["N", 0.8333, 0.6667, 0.0699], ["N", 0.8333, 0.1667, 0.0699], ["Ga", 0.0, 0.5, 0.1121], ["Ga", 0.1667, 0.8333, 0.1121], ["Ga", 0.0, 0.0, 0.1121], ["Ga", 0.1667, 0.3333, 0.1121], ["Ga", 0.3333, 0.6667, 0.1121], ["Ga", 0.3333, 0.1667, 0.1121], ["Ga", 0.5, 0.5, 0.1121], ["Ga", 0.6667, 0.8333, 0.1121], ["Ga", 0.5, 0.0, 0.1121], ["Ga", 0.6667, 0.3333, 0.1121], ["Ga", 0.8333, 0.6667, 0.1121], ["Ga", 0.8333, 0.1667, 0.1121], ["N", 0.1667, 0.6667, 0.126], ["N", 0.3333, 1.0, 0.126], ["N", 0.1667, 0.1667, 0.126], ["N", 0.3333, 0.5, 0.126], ["N", 0.5, 0.8333, 0.126], ["N", 0.5, 0.3333, 0.126], ["N", 0.6667, 0.6667, 0.126], ["N", 0.8333, 1.0, 0.126], ["N", 0.6667, 0.1667, 0.126], ["N", 0.8333, 0.5, 0.126], ["N", 0.0, 0.8333, 0.126], ["N", 1.0, 0.3333, 0.126], ["Ga", 0.1667, 0.6667, 0.1682], ["Ga", 0.3333, 1.0, 0.1682], ["Ga", 0.1667, 0.1667, 0.1682], ["Ga", 0.3333, 0.5, 0.1682], ["Ga", 0.5, 0.8333, 0.1682], ["Ga", 0.5, 0.3333, 0.1682], ["Ga", 0.6667, 0.6667, 0.1682], ["Ga", 0.8333, 1.0, 0.1682], ["Ga", 0.6667, 0.1667, 0.1682], ["Ga", 0.8333, 0.5, 0.1682], ["Ga", 0.0, 0.8333, 0.1682], ["Ga", 1.0, 0.3333, 0.1682], ["N", 0.0, 0.5, 0.182], ["N", 0.1667, 0.8333, 0.182], ["N", 0.0, 0.0, 0.182], ["N", 0.1667, 0.3333, 0.182], ["N", 0.3333, 0.6667, 0.182], ["N", 0.3333, 0.1667, 0.182], ["N", 0.5, 0.5, 0.182], ["N", 0.6667, 0.8333, 0.182], ["N", 0.5, 0.0, 0.182], ["N", 0.6667, 0.3333, 0.182], ["N", 0.8333, 0.6667, 0.182], ["N", 0.8333, 0.1667, 0.182], ["Ga", 0.0, 0.5, 0.2243], ["Ga", 0.1667, 0.8333, 0.2243], ["Ga", 0.0, 0.0, 0.2243], ["Ga", 0.1667, 0.3333, 0.2243], ["Ga", 0.3333, 0.6667, 0.2243], ["Ga", 0.3333, 0.1667, 0.2243], ["Ga", 0.5, 0.5, 0.2243], ["Ga", 0.6667, 0.8333, 0.2243], ["Ga", 0.5, 0.0, 0.2243], ["Ga", 0.6667, 0.3333, 0.2243], ["Ga", 0.8333, 0.6667, 0.2243], ["Ga", 0.8333, 0.1667, 0.2243], ["N", 0.1667, 0.6667, 0.2381], ["N", 0.3333, 1.0, 0.2381], ["N", 0.1667, 0.1667, 0.2381], ["N", 0.3333, 0.5, 0.2381], ["N", 0.5, 0.8333, 0.2381], ["N", 0.5, 0.3333, 0.2381], ["N", 0.6667, 0.6667, 0.2381], ["N", 0.8333, 1.0, 0.2381], ["N", 0.6667, 0.1667, 0.2381], ["N", 0.8333, 0.5, 0.2381], ["N", 0.0, 0.8333, 0.2381], ["N", 1.0, 0.3333, 0.2381], ["H", 0.3333, 1.0, 0.2601], ["H", 0.1667, 0.1667, 0.2601], ["H", 0.3333, 0.5, 0.2601], ["H", 0.5, 0.8333, 0.2601], ["H", 0.6667, 0.6667, 0.2601], ["H", 0.6667, 0.1667, 0.2601], ["H", 0.8333, 0.5, 0.2601], ["H", 0.0, 0.8333, 0.2601], ["H", 1.0, 0.3333, 0.2601], ["Ga", 0.482, 0.9818, 0.7988], ["Ga", 0.8264, 0.2826, 0.8729], ["O", 0.8164, 0.2717, 0.9139], ["O", 0.3244, 0.2972, 0.92], ["Ga", 0.4939, 0.3144, 0.9395], ["Ga", 0.5047, 0.6717, 0.6652], ["O", 0.8799, 0.1756, 0.7561], ["O", 0.5965, 0.0861, 0.7676], ["O", 0.8072, 0.6384, 0.7476], ["Ga", 0.0996, 0.867, 0.7636], ["O", 0.6355, 0.454, 0.9135], ["Zn", 0.2892, 0.5258, 0.8782], ["O", 0.141, 0.0954, 0.7983], ["O", 0.2451, 0.5768, 0.751], ["O", 0.5765, 0.9362, 0.8241], ["O", 0.2817, 0.3348, 0.7011], ["Ga", 0.1661, 0.1658, 0.9421], ["Ga", 0.8364, 0.7985, 0.7291], ["Zn", 0.2236, 0.2418, 0.8269], ["O", 0.9979, 0.9531, 0.7466], ["O", 0.9981, 0.1508, 0.6994], ["O", 0.3462, 0.687, 0.6444], ["O", 0.8669, 0.8595, 0.915], ["Ga", 0.9148, 0.6041, 0.8587], ["Ga", 0.158, 0.1485, 0.7159], ["O", 0.9582, 0.9862, 0.6451], ["Ga", 0.1773, 0.9464, 0.8727], ["Ga", 0.9901, 0.9358, 0.8172], ["O", 0.1579, 0.8327, 0.645], ["O", 0.9679, 0.639, 0.9165], ["O", 0.293, 0.788, 0.9185], ["O", 0.8126, 0.6627, 0.6438], ["O", 0.451, 0.9577, 0.9626], ["Ga", 0.0023, 0.2785, 0.7277], ["Ga", 0.1905, 0.6866, 0.6586], ["Zn", 0.243, 0.7284, 0.7299], ["Zn", 0.8464, 0.9929, 0.9405], ["O", 0.1514, 0.83, 0.96], ["O", 0.0687, 0.7034, 0.7464], ["Zn", 0.9652, 0.4273, 0.8209], ["O", 0.6713, 0.3593, 0.9599], ["Ga", 0.9887, 0.0923, 0.7711], ["Ga", 0.123, 0.6207, 0.9279], ["Zn", 0.5077, 0.3827, 0.7257], ["Ga", 0.344, 0.3361, 0.6646], ["O", 0.7142, 0.861, 0.8549], ["O", 0.8242, 0.5107, 0.6961], ["O", 0.7821, 0.648, 0.8709], ["O", 0.3681, 0.6523, 0.9594], ["Ga", 0.5849, 0.6449, 0.7703], ["O", 0.0206, 0.9976, 0.9607], ["O", 0.0379, 0.5195, 0.6451], ["Ga", 0.3594, 0.1689, 0.7831], ["Ga", 0.5293, 0.4616, 0.8233], ["O", 0.9327, 0.8345, 0.6935], ["O", 0.5682, 0.9411, 0.9097], ["Ga", 0.5901, 0.538, 0.8834], ["Zn", 0.3411, 0.29, 0.8803], ["O", 0.5259, 0.3675, 0.6849], ["O", 0.8226, 0.2438, 0.8121], ["O", 0.5261, 0.362, 0.8574], ["Ga", 0.9963, 0.8241, 0.9362], ["O", 0.6775, 0.8008, 0.7449], ["O", 0.6536, 0.8173, 0.6434], ["O", 0.1774, 0.3341, 0.9607], ["O", 0.4765, 0.5074, 0.7462], ["O", 0.1642, 0.9623, 0.9129], ["Ga", 0.2266, 0.7299, 0.8355], ["Ga", 0.9093, 0.5393, 0.7322], ["O", 0.3846, 0.3323, 0.8015], ["O", 0.631, 0.1813, 0.8711], ["O", 0.3631, 0.1942, 0.6457], ["O", 0.0254, 0.1709, 0.9187], ["Ga", 0.4783, 0.0725, 0.7361], ["O", 0.4511, 0.5679, 0.9041], ["O", 0.2804, 0.1283, 0.8565], ["Ga", 0.9909, 0.1562, 0.6608], ["O", 0.1632, 0.555, 0.8172], ["O", 0.2134, 0.3409, 0.8597], ["O", 0.8665, 0.1648, 0.9611], ["O", 0.4339, 0.8873, 0.7309], ["O", 0.8299, 0.4279, 0.7651], ["Zn", 0.0489, 0.2026, 0.8791], ["O", 0.4742, 0.4567, 0.9612], ["Ga", 0.4098, 0.8554, 0.8865], ["O", 0.8479, 0.6766, 0.9604], ["O", 0.2249, 0.046, 0.6993], ["Zn", 0.3261, 0.5014, 0.7249], ["Ga", 0.4955, 0.8329, 0.9448], ["Ga", 0.6569, 0.0574, 0.6727], ["Ga", 0.8355, 0.5971, 0.787], ["Ga", 0.6267, 0.1368, 0.9112], ["O", 0.4606, 0.5041, 0.6444], ["O", 0.8682, 0.5373, 0.8211], ["O", 0.3593, 0.9593, 0.8648], ["O", 0.526, 0.0464, 0.6458], ["O", 0.0121, 0.4845, 0.9579], ["O", 0.9861, 0.7931, 0.796], ["O", 0.8726, 0.9907, 0.8015], ["O", 0.4569, 0.1266, 0.8123], ["Ga", 0.115, 0.8739, 0.6836], ["Ga", 0.8077, 0.8144, 0.6634], ["O", 0.161, 0.2947, 0.6455], ["O", 0.0073, 0.9423, 0.857], ["O", 0.8333, 0.1715, 0.6492], ["O", 0.3641, 0.7145, 0.8592], ["O", 0.8832, 0.1617, 0.8621], ["Ga", 0.5456, 0.7583, 0.8356], ["Ga", 0.5603, 0.8325, 0.7201], ["O", 0.1016, 0.7574, 0.8568], ["O", 0.6649, 0.5837, 0.7978], ["O", 0.6928, 0.9449, 0.6938], ["O", 0.3119, 0.8105, 0.8002], ["Ga", 0.9918, 0.3144, 0.9372], ["Ga", 0.4701, 0.1565, 0.8521], ["Ga", 0.5222, 0.2091, 0.6661], ["O", 0.5122, 0.581, 0.8489], ["O", 0.317, 0.1439, 0.9619], ["Ga", 0.3468, 0.4853, 0.9386], ["O", 0.4242, 0.6738, 0.6997], ["O", 0.159, 0.4796, 0.914], ["O", 0.6632, 0.8632, 0.9602], ["O", 0.133, 0.2382, 0.748], ["Ga", 0.2938, 0.6348, 0.7875], ["O", 0.4704, 0.2293, 0.7484], ["O", 0.6859, 0.3544, 0.6464], ["Ga", 0.834, 0.837, 0.8766], ["Ga", 0.7948, 0.5199, 0.9367], ["Zn", 0.7778, 0.0536, 0.8294], ["O", 0.6619, 0.6661, 0.686], ["Ga", 0.7727, 0.2411, 0.775], ["O", 0.1621, 0.738, 0.6935], ["Ga", 0.6987, 0.5237, 0.6723], ["Zn", 0.9051, 0.4203, 0.6749], ["O", 0.5804, 0.1422, 0.6977], ["O", 0.4743, 0.675, 0.797], ["Ga", 0.312, 0.9783, 0.9399], ["O", 0.4699, 0.142, 0.9212], ["O", 0.9873, 0.42, 0.7127], ["O", 0.2849, 0.9948, 0.7634], ["O", 0.9527, 0.462, 0.8654]]}, "definitions": "The barrier for holes is the channel's valence edge less the insulator's, and that for electrons is the insulator's conduction edge less the channel's. By our own rule, the glass's valence edge passes over one filled level for every 20 anions, which in oxides usually puts it 0.2 to 0.7 eV under the highest, and with nitrogen can put it further. Its conduction edge passes over up to as many empty levels that are spread over fewer than ten atoms.", "run_times": ["r²SCAN and HSE06 on the channel's crystal (4 atoms): 11 s on 16 vCPUs (Intel Xeon).", "melt, quench and vibrations of the glass with PET-MAD, 6 runs (132 atoms): 1,485 to 2,927 s each on 4 vCPUs (AMD EPYC, Intel Xeon).", "r²SCAN relaxation of the glass in the DFT code, 6 runs (132 atoms): 307 to 552 s each on 16 vCPUs (Intel Xeon).", "levels of the glass in the DFT code, once with HSE06 and twice with dielectric-dependent PBE0, 6 runs (132 atoms): 483 to 1,425 s each on 16 vCPUs (AMD EPYC, Intel Xeon).", "melt and quench of the insulator on the channel with PET-MAD, 10 runs (309 atoms): 1,252 to 4,178 s each on 16 vCPUs (AMD EPYC, Intel Xeon).", "r²SCAN relaxation of the stack in the DFT code, 10 runs (399 atoms): 304 to 793 s each on 16 vCPUs (AMD EPYC, Intel Xeon)."]}